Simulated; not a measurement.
{"formula": "Lu4PdGa12", "space_group": "Im-3m", "property": "plasma frequency and Fermi velocity", "method": {"name": "r²SCAN", "program": "The DFT code and BoltzTraP2 26.3.1", "known_error": "In our tests on 28 metals, its plasma frequencies missed the measured ones by 13% in the median and were mostly too high, most of all in the magnets Fe and FeSn, at 1.7 and 2.6 times the measured."}, "notes": ["BoltzTraP2 interpolated the bands from 1240 irreducible k-points. The sums over the Fermi surface are at 300 K, without spin–orbit coupling. The plasma frequency is Drude's, unscreened. All electrons are taken to have one mean free path λ, which isn't calculated. Correlations that make electrons heavier are left out."], "structure": {"cell": {"a": 8.456}, "sites": [["Lu", "8c", 0.25, 0.25, 0.25], ["Pd", "2a", 0, 0, 0], ["Ga", "12d", 0.25, 0, 0.5], ["Ga", "12e", 0.2969, 0, 0]], "relaxed_in": "r²SCAN", "starting_structure": "a calculated one from the Materials Project"}, "values": {"plasma_frequency_eV": 3.46, "rms_fermi_velocity_1e5_m_per_s": 6.63, "resistivity_times_mean_free_path_1e-16_ohm_m2": 29.8}, "ground_state": {"method": "r²SCAN", "program": "dft", "energy_above_hull_meV_per_atom": 0, "magnetic_order": "none"}, "notes_on_the_results": {"notes": ["On their own k-mesh, these sums have 0.19 states per eV and atom at the Fermi level."]}, "run_times": {"this_property": ["r²SCAN single point with band energies (17 atoms, 6×6×6 k-mesh, bands at 20 k-points): 25 s on 4 vCPUs (AMD EPYC).", "r²SCAN single point with band energies, 11 runs (17 atoms, 6×6×6 k-mesh): from 9 s (bands at 35 k-points) to 54 s (bands at 320 k-points) on 16 vCPUs (AMD EPYC), summing to 6.6 min.", "BoltzTraP2, band interpolation and Boltzmann transport, 6 runs (17 atoms, 7 bands): from 6 s (35 irreducible k-points) to 50 s (1,240 irreducible k-points) on 4 vCPUs, summing to 2.0 min.", "Together these used 1.9 vCPU-hours."]}}